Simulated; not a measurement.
{"formula": "YVO4", "space_group": "I4_1/a", "property": "point defect", "of": {"defect": "F on O's site"}, "method": {"name": "r²SCAN supercell at one k-point, searched from several starting structures in PBEsol, corrected for its size, and set against HSE06's band edges", "program": "VASP 6.6.1, with our DFT code for the band edges and the permittivity, and pydefect 0.10.1 for the correction", "known_error": "Twenty donors' levels were 0.15 eV from measured ones on average, but the seven deeper than 0.1 eV were 0.4 off and the worst 1.4; formation energies were 0.5 eV off for Schottky and Frenkel pairs, nearly all in halides, and a like calculation of neutral oxygen vacancies was 0.8 eV off."}, "notes": ["Charges from +1 to −1 were calculated, in a supercell of 60 atoms whose images lie 9.7 Å apart. There, at one mean-value k-point, away from Γ, VASP relaxed eight defect structures with PBEsol, and then, with r²SCAN, the best at each charge that the defect held. A relaxation stops, often at its first step in the second functional, once it is predicted to gain under 4 meV more in the first or 8 meV in the second, and that gain is counted. One that runs out of steps may have up to 50 meV left. The size correction (after Kumagai and Oba) uses a static permittivity of 12.0 to 17.4 by axis.", "Only the nearest neighbours are listed, so longer bonds may be left out. In such a compound of V, HSE06's gap may be too wide as well as too narrow, and the levels' depths err with it. The edges' error also passes into the formation energies of charged states, and of those with a shallow or localised carrier.", "The remaining notes are on the crystal's structure and ground state.", "A real form can lie above another if it is made at high pressure or temperature. DFT can also misrank two forms, as r²SCAN puts rutile above anatase, and hcp Co above bcc.", "In our tests on thirteen oxides of pentavalent V, the gap in r²SCAN was from 13% narrower than the measured one to 30% wider, and more often wider."], "caution": "Some of these results are doubtful; see the notes after them.", "structure": {"origin_choice": 2, "cell": {"a": 5.028, "c": 11.203}, "sites": [["Y", "4a", 0, 0.25, 0.125], ["V", "4b", 0, 0.25, 0.625], ["O", "16f", 0.1446, 0.0034, 0.2946]], "relaxed_in": "r²SCAN", "starting_structure": "a calculated one from the Materials Project"}, "values": {"host_band_gap_eV": 4.4, "stable_charges": [1, 0], "transition_levels": [{"charges": "+1/0", "above_valence_band_eV": 2.88, "below_conduction_band_eV": 1.52}], "formation_energy_with_fermi_level_at_valence_band_top_eV": {"+1": -2.3, "0": 0.58}, "formation_energy_with_fermi_level_in_mid_gap_eV": -0.1, "growth_for_these_energies": {"favours_the_defect": "most", "chemical_potentials_from_elements_at_0_K_eV": {"F": -4.08, "O": -2.92}, "in_equilibrium_with": ["solid V₃O₅ from the Materials Project", "solid Y₃O₂F₅ (structure by analogy)"]}, "unpaired_electrons": {"+1": 0, "0": 1}, "capture_of_a_carrier": {"charge_before": 0, "captures": "hole", "zero_phonon_line_eV": 2.88, "relaxation_energy_eV": 0.96, "mean_phonon_energy_meV": 77, "huang_rhys_factor": null, "classical_barrier_to_nonradiative_capture_eV": 0.97, "emission_peak_if_radiative_eV": 1.92, "emission_width_at_300_K_eV": 0.67}}, "ground_state": {"method": "r²SCAN", "program": "our DFT code", "energy_above_hull_meV_per_atom": 24, "magnetic_order": "none"}, "notes_on_the_results": {"notes": ["Aligned by the mean electrostatic potential, HSE06's valence-band top lies 0.71 eV below r²SCAN's, and its conduction-band bottom 0.56 eV above r²SCAN's, whose gap is 3.14 eV with the supercell's settings. Unless it is said below, a deep level stays put while those edges move, so its depth changes by that edge's shift.", "At a charge of +1, it has 1 V at 1.89 Å and 2 Y at 2.35 to 2.46 Å, where O had 1 V at 1.72 Å and 2 Y at 2.35 to 2.38 Å. At a charge of 0, with one unpaired electron and 85% of the atoms' spin on one V, it has 1 V at 2.09 Å and 2 Y at 2.35 to 2.42 Å, where O had 1 V at 1.72 Å and 2 Y at 2.35 to 2.38 Å.", "At a charge of 0 the defect can capture a hole from the valence-band top, which frees 2.88 eV. The atoms then move, by 5.5 amu^½ Å in mass-weighted distance, and give 0.96 eV to phonons, so the emission peaks at 1.92 eV. Of that relaxation, 0.25 eV is the correction for the cell's size, mostly for the ions' polarisation beyond it. The motion and its forces are only those within the cell. By the forces that set off that motion, the phonons' mean energy is 77 meV, and so the Huang–Rhys factor is 12. That makes the band 0.64 eV wide at half its height in the cold, and 0.67 eV at 300 K. The two states' parabolas cross 0.97 eV up, which is the classical barrier to capture without light. Any error in HSE06's gap passes into these energies. Stiff modes rule the phonons' mean energy, and far softer ones the atoms' motion, so that Huang–Rhys factor can't be trusted. The hole is taken from its band's edge, though by this method it first traps itself in this crystal, by 0.31 eV, which would lower the zero-phonon line by as much. In our tests in GaN, this method's emission peaks were 0.15 to 0.9 eV too low.", "At a charge of −1 the extra electrons spread widely from each of the search's usual starting structures that settled in PBEsol, whose conduction band lies too low. A DX centre isn't ruled out.", "With the Fermi level at the valence-band top, the formation energy is 6.07 eV at a charge of −1. By these runs that charge is never stable, and in a larger cell the defect may not keep it.", "F₂ and O₂ are taken as no richer than at 1000 K and 1 bar, and all else is at 0 K. With the Fermi level less than 2.30 eV above the valence-band top its energy is below zero, so it would form until it had pushed the Fermi level back.", "The remaining notes are on the crystal's structure and ground state.", "The crystal lies 24 meV per atom above another structure of this formula, a measured one (COD 9009764) in space group I4_1/amd."]}, "run_times": {"this_property": ["Our DFT code, r²SCAN single point (12 atoms, 75 k-points): 4 s on 4 vCPUs (Intel Xeon 6975P-C).", "Our DFT code, HSE06 single point with band energies (12 atoms, 32 k-points, bands at 2 k-points): 19 s on 16 vCPUs (Intel Xeon).", "Our DFT code, r²SCAN single point with band energies (12 atoms, 128 k-points, bands at 4 k-points): 6 s on 4 vCPUs (AMD EPYC).", "Our DFT code, r²SCAN DFPT Γ-point phonons, permittivity and Born charges with their ground state (12 atoms, 75 k-points, further k-points of its own for the field's response): 27 s on 4 vCPUs (Intel Xeon 6975P-C).", "pydefect, finite-size charge corrections, 9 runs: 1 to 4 s each on 4 vCPUs (AMD EPYC), summing to 21 s.", "Its runs, timed or not, include those on the perfect crystal, and any on an element, but not those behind its hull of competing phases."]}}